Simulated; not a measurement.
{"formula": "RbBiP2S6", "space_group": "P2_1", "property": "Bader charges", "method": {"name": "r²SCAN+rVV10, with Bader's analysis of the density", "program": "our DFT code", "known_error": "In our tests on over 100 crystals, our DFT code's and VASP's mean charges of an element differed by 0.01 e in the median, and by about 0.3 e at most, in perchlorates, where our DFT code's match a calculation with all the electrons."}, "notes": ["Sites are numbered by element in the order of the structure's list, and are given only where an element's atoms differ by 0.05 e or more.", "A Bader charge is not an oxidation state: in a salt it's usually smaller, and in an alloy it also counts how the atoms share the space.", "Our own script averages the atoms' charges, and gives any maximum of the density on a bond between two like atoms of a non-metal or metalloid to those atoms.", "The values leave out spin–orbit coupling.", "The remaining notes are on the crystal's structure and ground state.", "Without spin–orbit coupling, the gap in r²SCAN+rVV10 of a compound of Pb, Bi or Po can be far wider than the real one, as it is in PbTe and Bi₂Te₃.", "With spin–orbit coupling a gap in r²SCAN+rVV10 is usually too narrow, so it needn't be nearer the real one than the gap without."], "structure": {"cell": {"a": 6.689, "b": 7.351, "c": 10.148, "beta": 92.77}, "sites": [["Rb", "2a", 0.211, 0, 0.0012], ["Bi", "2a", 0.283, 0.2328, 0.4833], ["P", "2a", 0.1836, 0.7047, 0.3298], ["P", "2a", 0.2873, 0.4718, 0.2082], ["S", "2a", 0.0786, 0.2942, 0.7475], ["S", "2a", 0.0761, 0.2805, 0.2407], ["S", "2a", 0.1537, 0.5892, 0.5132], ["S", "2a", 0.3055, 0.5459, 0.0226], ["S", "2a", 0.4099, 0.8926, 0.3304], ["S", "2a", 0.4565, 0.89, 0.6881]], "relaxed_in": "r²SCAN+rVV10", "starting_structure": "a guess, made by putting other elements into another crystal's structure, and relaxing or resizing it with learned potentials"}, "values": {"mean_charges_e": {"Rb": 0.84, "Bi": 1.45, "P": 1.36, "S": -0.83}, "charges_of_unlike_sites_e": {"P1": 1.26, "P2": 1.46, "S1": -0.87, "S2": -0.82, "S3": -0.75, "S4": -1.0, "S5": -0.8, "S6": -0.76}, "mean_basin_volumes_Å3": {"Rb": 27.1, "Bi": 22.0, "P": 10.9, "S": 29.7}}, "ground_state": {"method": "r²SCAN+rVV10", "program": "our DFT code", "energy_above_hull_meV_per_atom": 0, "magnetic_order": "none"}, "run_times": {"this_property": ["Our DFT code, r²SCAN+rVV10 single point with Bader charges (20 atoms, 90 k-points): 37 s on 16 vCPUs (Intel Xeon)."]}}